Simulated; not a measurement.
{"formula": "TlNiIO6", "space_group": "P312", "property": "plasma frequency and Fermi velocity", "method": {"name": "r²SCAN", "program": "Our DFT code and BoltzTraP2 26.3.1", "known_error": "In our tests on 28 metals, its plasma frequencies missed the measured ones by 13% in the median and were mostly too high, most of all in the magnets Fe and FeSn, at 1.7 and 2.6 times the measured."}, "notes": ["BoltzTraP2 interpolated the bands from 5416 irreducible k-points. The sums over the Fermi surface are at 300 K, without spin–orbit coupling, averaged over magnetic domains. The plasma frequency is Drude's, unscreened. All electrons are taken to have one mean free path λ, which isn't calculated. Correlations that make electrons heavier are left out.", "These are the figures of the magnetic order that is given, and can change much with that order.", "The remaining notes are on the crystal's structure and ground state.", "Without a U, r²SCAN can turn an insulating oxide or halide with moments into a metal.", "r²SCAN can give a metal moments that are too large, or that the real one lacks, and can choose the wrong order."], "caution": "Some of these results are doubtful; see the notes after them.", "structure": {"cell": {"a": 5.148, "c": 4.744}, "sites": [["Tl", "1a", 0, 0, 0], ["Ni", "1d", "1/3", "2/3", 0.5], ["I", "1f", "2/3", "1/3", 0.5], ["O", "6l", 0.3731, 0.0176, 0.7233]], "relaxed_in": "r²SCAN", "starting_structure": "a calculated one from the Alexandria database"}, "values": {"plasma_frequency_eV": 0.67, "rms_fermi_velocity_1e5_m_per_s": 1.74, "resistivity_times_mean_free_path_1e-16_ohm_m2": 309, "lowest_plasma_frequency_eV": 0.65, "highest_plasma_frequency_eV": 0.69, "resistivity_times_mean_free_path_along_best_axis_1e-16_ohm_m2": 303, "resistivity_times_mean_free_path_along_worst_axis_1e-16_ohm_m2": 321}, "ground_state": {"method": "r²SCAN", "program": "our DFT code", "energy_above_hull_meV_per_atom": 0, "magnetic_order": "antiferromagnetic", "kind_of_order_is_decided_in_this_method": false}, "repeats": [{"of": "a sum over the Fermi surface", "report": ["Fermi surface at 300 K, on the structure that our DFT code relaxed, by BoltzTraP2 on VASP's bands in r²SCAN without spin–orbit coupling, averaged over magnetic domains.", "The plasma frequency is 0.65 eV in the ab plane and 0.68 along c, with a root mean square of 0.66. The root-mean-square velocity is 1.72 × 10⁵ m/s. On its own k-mesh and at 300 K, this sum has 0.068 states per eV and atom at the Fermi level.", "With one mean free path for all electrons, the resistivity times that path is 305 × 10⁻¹⁶ Ω m² in the ab plane and 326 along c, with a harmonic mean of 312.", "Each run chooses its own uniform k-mesh, which here has 20,160 points, so part of any difference from another run may be the mesh's."], "run_times": {"this_calculation": ["BoltzTraP2, band interpolation and Boltzmann transport, 4 runs (18 atoms, 10 bands): from 5 s (108 irreducible k-points) to 19 s (1,992 irreducible k-points) on 4 vCPUs (AMD EPYC), summing to 35 s.", "BoltzTraP2, band interpolation and Boltzmann transport (18 atoms, 10 bands, 5,416 irreducible k-points): 83 s on 32 vCPUs (AMD EPYC)."]}}], "notes_on_the_results": {"notes": ["The plasma frequency is 0.65 eV in the ab plane and 0.69 along c, with a root mean square of 0.67. On their own k-mesh, these sums have 0.068 states per eV and atom at the Fermi level.", "The resistivity times λ is 303 × 10⁻¹⁶ Ω m² in the ab plane and 321 along c, with a harmonic mean of 309.", "In this method it has few carriers, whose number rests on a slight overlap of the bands, so these figures are only rough.", "The remaining notes are on the crystal's structure and ground state.", "The magnetic order is undecided, since the lowest states are too close to rank with confidence."]}, "run_times": {"this_property": ["Our DFT code, r²SCAN single point with band energies, 21 runs (18 atoms, 550 k-points, spin-polarised): from 47 s (bands at 498 k-points) to 3.8 min (bands at 602 k-points) on 16 vCPUs, summing to 39 min.", "BoltzTraP2, band interpolation and Boltzmann transport, 4 runs (18 atoms, 10 bands): from 5 s (108 irreducible k-points) to 22 s (1,992 irreducible k-points) on 4 vCPUs, summing to 41 s.", "BoltzTraP2, band interpolation and Boltzmann transport (18 atoms, 10 bands, 5,416 irreducible k-points): 76 s on 32 vCPUs (Intel Xeon).", "Together these used 11 vCPU-hours."]}}